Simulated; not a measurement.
{"formula": "Mn4O3F5", "space_group": "Imm2", "property": "magnetic moments under pressure", "method": {"name": "r²SCAN+U (U = 1.7 eV on Mn), from cells of slightly less and more volume with the shape and atoms relaxed, at 0 K", "program": "dft", "known_error": "In our tests of r²SCAN on three strongly magnetic metals, the net moment's fall with pressure was within 12% of the measured one in two of them, but three times too small in YFe₂, and in 29 crystals whose d ln m/d ln V was 1 or more, another meta-GGA found no magnetic order in half, and typically differed by a factor of two in the rest."}, "notes": ["The remaining notes are on the crystal's structure and ground state.", "r²SCAN+U can choose the wrong magnetic order, or give one to a crystal that really has none."], "caution": "The crystal's structure or ground state is in some doubt; see the notes after the results.", "structure": {"cell": {"a": 6.144, "b": 7.102, "c": 6.342}, "sites": [["Mn", "2a", 0, 0, 0], ["Mn", "2b", 0, 0.5, 0.4693], ["Mn", "4c", 0.2414, 0, 0.4992], ["O", "2a", 0, 0, 0.3018], ["O", "2a", 0, 0, 0.7007], ["O", "2b", 0, 0.5, 0.1726], ["F", "2b", 0, 0.5, 0.7887], ["F", "8e", 0.2472, 0.1918, 0.9936]], "relaxed_in": "r²SCAN+U (U = 1.7 eV on Mn)", "starting_structure": "a calculated one from the Materials Project"}, "values": {"log_moment_slope_with_log_volume": 0.21, "hydrostatic_bulk_modulus_GPa": 118}, "ground_state": {"method": "r²SCAN+U", "program": "dft", "energy_above_hull_meV_per_atom": 45, "magnetic_order": "antiferromagnetic", "kind_of_order_is_decided_in_this_method": false}, "notes_on_the_results": {"notes": ["With 2% less and more volume (steps of 0.02 in ln V), and the shape and atoms relaxed, in the same magnetic order, the pressure changes by +2.53 and −2.19 GPa, which is a bulk modulus of 118 GPa. Each 1% of volume changes a by 0.21%, b by 0.57% and c by 0.22%.", "The integral of the spin density's size, which is 1.46 μB per atom, changes by −0.42% when squeezed and by +0.44% when stretched, so d ln m/d ln V is 0.21.", "The remaining notes are on the crystal's structure and ground state.", "The magnetic order is undecided, since the lowest states are too close to rank with confidence.", "The crystal comes out as a metal with its U, which suits insulators: a U favours moments, and an order of charges or orbitals that would open a gap can be missed."]}, "run_times": {"this_property": ["r²SCAN+U relaxation in a fixed cell, 6 runs (24 atoms, 336 k-points, spin-polarised): from 98 s (4 steps) to 4.1 min (6 steps) on 16 vCPUs, summing to 18 min."]}}